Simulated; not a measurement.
{"formula": "C13H14BrNO", "space_group": "P-1", "property": "electric field gradients and quadrupole couplings", "method": {"name": "r²SCAN+rVV10", "program": "dft", "known_error": "In our tests on 74 crystals, 83 quadrupole couplings of various elements lay typically 10% from the measured ones, and within 25% four times in five, though small ones can be far off."}, "notes": ["The gradients are for atoms at rest. Vzz is the tensor's principal value of largest size. A coupling is the size of eQVzz/h, for the isotope's tabulated quadrupole moment Q (Stone, IAEA, INDC(NDS)-0833, 2021). A site's number counts its element's sites in the structure's order.", "Our tests had no ²H, and no ¹⁴N in a molecule. Where water or a CH₃, NH₃ or NH₄ group turns, a measured coupling is an average, and can be far smaller.", "The remaining notes are on the crystal's structure and ground state.", "In a crystal of molecules, the gap in r²SCAN+rVV10 was typically 35 to 45% narrower than by G₀W₀ in our tests."], "caution": "Some of these results are doubtful; see the notes after them.", "values": {"sites": {"C1": {"Vzz_1e21_V_per_m2": -0.49, "asymmetry": 0.96}, "C2": {"Vzz_1e21_V_per_m2": 3.18, "asymmetry": 0.22}, "C3": {"Vzz_1e21_V_per_m2": -0.7, "asymmetry": 0.82}, "C4": {"Vzz_1e21_V_per_m2": 3.79, "asymmetry": 0.67}, "C5": {"Vzz_1e21_V_per_m2": 3.73, "asymmetry": 0.48}, "C6": {"Vzz_1e21_V_per_m2": 3.01, "asymmetry": 0.02}, "C7": {"Vzz_1e21_V_per_m2": 0.74, "asymmetry": 0.56}, "C8": {"Vzz_1e21_V_per_m2": 2.79, "asymmetry": 0.3}, "C9": {"Vzz_1e21_V_per_m2": 0.27, "asymmetry": 0.04}, "C10": {"Vzz_1e21_V_per_m2": 2.54, "asymmetry": 0.24}, "C11": {"Vzz_1e21_V_per_m2": 2.73, "asymmetry": 0.19}, "C12": {"Vzz_1e21_V_per_m2": 3.05, "asymmetry": 0.04}, "C13": {"Vzz_1e21_V_per_m2": -3.63, "asymmetry": 0.7}, "H1": {"Vzz_1e21_V_per_m2": 3.0, "asymmetry": 0.16, "isotope": "2H", "quadrupole_coupling_size_MHz": 0.207, "highest_NQR_line_MHz": 0.164}, "H2": {"Vzz_1e21_V_per_m2": 2.76, "asymmetry": 0.02, "isotope": "2H", "quadrupole_coupling_size_MHz": 0.191, "highest_NQR_line_MHz": 0.144}, "H3": {"Vzz_1e21_V_per_m2": 2.68, "asymmetry": 0.01, "isotope": "2H", "quadrupole_coupling_size_MHz": 0.185, "highest_NQR_line_MHz": 0.139}, "H4": {"Vzz_1e21_V_per_m2": 2.91, "asymmetry": 0.05, "isotope": "2H", "quadrupole_coupling_size_MHz": 0.201, "highest_NQR_line_MHz": 0.153}, "H5": {"Vzz_1e21_V_per_m2": 2.65, "asymmetry": 0.04, "isotope": "2H", "quadrupole_coupling_size_MHz": 0.183, "highest_NQR_line_MHz": 0.139}, "H6": {"Vzz_1e21_V_per_m2": 2.71, "asymmetry": 0.02, "isotope": "2H", "quadrupole_coupling_size_MHz": 0.187, "highest_NQR_line_MHz": 0.141}, "H7": {"Vzz_1e21_V_per_m2": 2.62, "asymmetry": 0.05, "isotope": "2H", "quadrupole_coupling_size_MHz": 0.181, "highest_NQR_line_MHz": 0.138}, "H8": {"Vzz_1e21_V_per_m2": 2.81, "asymmetry": 0.05, "isotope": "2H", "quadrupole_coupling_size_MHz": 0.194, "highest_NQR_line_MHz": 0.148}, "H9": {"Vzz_1e21_V_per_m2": 2.75, "asymmetry": 0.02, "isotope": "2H", "quadrupole_coupling_size_MHz": 0.19, "highest_NQR_line_MHz": 0.143}, "H10": {"Vzz_1e21_V_per_m2": 2.91, "asymmetry": 0.07, "isotope": "2H", "quadrupole_coupling_size_MHz": 0.201, "highest_NQR_line_MHz": 0.154}, "H11": {"Vzz_1e21_V_per_m2": 2.86, "asymmetry": 0.05, "isotope": "2H", "quadrupole_coupling_size_MHz": 0.197, "highest_NQR_line_MHz": 0.151}, "H12": {"Vzz_1e21_V_per_m2": 2.75, "asymmetry": 0.03, "isotope": "2H", "quadrupole_coupling_size_MHz": 0.19, "highest_NQR_line_MHz": 0.144}, "H13": {"Vzz_1e21_V_per_m2": 2.66, "asymmetry": 0.02, "isotope": "2H", "quadrupole_coupling_size_MHz": 0.184, "highest_NQR_line_MHz": 0.138}, "H14": {"Vzz_1e21_V_per_m2": 2.98, "asymmetry": 0.14, "isotope": "2H", "quadrupole_coupling_size_MHz": 0.206, "highest_NQR_line_MHz": 0.162}, "O": {"Vzz_1e21_V_per_m2": -14.9, "asymmetry": 0.33, "isotope": "17O", "quadrupole_coupling_size_MHz": 9.23, "highest_NQR_line_MHz": 2.71}, "N": {"Vzz_1e21_V_per_m2": -5.52, "asymmetry": 0.61, "isotope": "14N", "quadrupole_coupling_size_MHz": 2.73, "highest_NQR_line_MHz": 2.46}, "Br": {"Vzz_1e21_V_per_m2": 72.0, "asymmetry": 0.09, "Vzz_axis": "towards a neighbouring C", "isotope": "79Br", "quadrupole_coupling_size_MHz": 537, "highest_NQR_line_MHz": 269}}}, "structure": {"cell": {"a": 6.832, "b": 7.397, "c": 12.062, "alpha": 99.2, "beta": 99.67, "gamma": 103.11}, "sites": [["C", "2i", 0.044, 0.2102, 0.2931], ["C", "2i", 0.0733, 0.7621, 0.8188], ["C", "2i", 0.1776, 0.0761, 0.268], ["C", "2i", 0.2348, 0.2247, 0.0984], ["C", "2i", 0.259, 0.3112, 0.9106], ["C", "2i", 0.2536, 0.285, 0.7015], ["C", "2i", 0.3321, 0.1601, 0.2006], ["C", "2i", 0.3261, 0.6806, 0.2644], ["C", "2i", 0.3362, 0.2446, 0.0079], ["C", "2i", 0.3454, 0.2743, 0.6073], ["C", "2i", 0.3671, 0.306, 0.8128], ["C", "2i", 0.4218, 0.6763, 0.1716], ["C", "2i", 0.4447, 0.7091, 0.3739], ["H", "2i", 0.0073, 0.3226, 0.0289], ["H", "2i", 0.0667, 0.8471, 0.6574], ["H", "2i", 0.0812, 0.9395, 0.2171], ["H", "2i", 0.0903, 0.2744, 0.6883], ["H", "2i", 0.1381, 0.6401, 0.8057], ["H", "2i", 0.1401, 0.347, 0.3442], ["H", "2i", 0.2007, 0.8887, 0.8573], ["H", "2i", 0.1613, 0.6609, 0.2488], ["H", "2i", 0.2586, 0.0488, 0.3472], ["H", "2i", 0.2552, 0.2547, 0.5214], ["H", "2i", 0.3272, 0.6513, 0.0861], ["H", "2i", 0.4186, 0.0602, 0.1726], ["H", "2i", 0.4457, 0.2857, 0.2557], ["H", "2i", 0.4775, 0.2007, 0.0131], ["O", "2i", 0.0975, 0.3686, 0.8997], ["N", "2i", 0.0567, 0.2681, 0.0981], ["Br", "2i", 0.3131, 0.725, 0.5011]], "relaxed_in": "r²SCAN+rVV10", "starting_structure": "a measured one from the Crystallography Open Database"}, "ground_state": {"method": "r²SCAN+rVV10", "program": "dft", "energy_above_hull_meV_per_atom": 197, "magnetic_order": "none"}, "notes_on_the_results": {"notes": ["By Löwdin's projections, Br's p orbital along the axis of Vzz holds 1.22 electrons, and the two across it 1.94 each on average. These counts move charge from anions to cations, so they compare only between sites with like neighbours, and to about 0.03 electron. In our tests such counts followed large changes of a gradient, but not always those of about 10%.", "Where the asymmetry is near 1, Vzz's sign and axis say little."]}, "run_times": {"this_property": ["r²SCAN+rVV10 single point with electric field gradients (60 atoms, 84 k-points): 31 s on 16 vCPUs (Intel Xeon).", "r²SCAN+rVV10 single point (60 atoms, 84 k-points): 44 s on 16 vCPUs (Intel Xeon).", "Together these used 20 vCPU-minutes."]}}